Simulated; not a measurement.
{"formula": "NaCa2GaCl6", "space_group": "R3", "property": "electric field gradients and quadrupole couplings", "method": {"name": "r²SCAN+rVV10", "program": "dft", "known_error": "In our tests on 74 crystals, 83 quadrupole couplings of various elements lay typically 10% from the measured ones, and within 25% four times in five, though small ones can be far off."}, "notes": ["The gradients are for atoms at rest. Vzz is the tensor's principal value of largest size. A coupling is the size of eQVzz/h, for the isotope's tabulated quadrupole moment Q (Stone, IAEA, INDC(NDS)-0833, 2021). A site's number counts its element's sites in the structure's order.", "The remaining notes are on the crystal's structure and ground state.", "The gap of a halide in r²SCAN+rVV10 is typically 25 to 35% too narrow, by our tests."], "caution": "Some of these results are doubtful; see the notes after them.", "structure": {"cell": {"a": 7.111, "c": 18.485}, "sites": [["Na", "3a", 0, 0, 0], ["Ca", "3a", 0, 0, 0.2034], ["Ca", "3a", 0, 0, 0.6977], ["Ga", "3a", 0, 0, 0.4891], ["Cl", "9b", 0.0347, 0.3496, 0.2745], ["Cl", "9b", 0.0665, 0.7142, 0.7736]], "relaxed_in": "r²SCAN+rVV10", "starting_structure": "a calculated one from the Alexandria database"}, "values": {"sites": {"Na": {"Vzz_1e21_V_per_m2": 0.23, "asymmetry": 0.0, "isotope": "23Na", "quadrupole_coupling_size_MHz": 0.576, "highest_NQR_line_MHz": 0.288}, "Ca1": {"Vzz_1e21_V_per_m2": 0.28, "asymmetry": 0.0, "isotope": "43Ca", "quadrupole_coupling_size_MHz": 0.277, "highest_NQR_line_MHz": 0.059}, "Ca2": {"Vzz_1e21_V_per_m2": 0.31, "asymmetry": 0.0, "isotope": "43Ca", "quadrupole_coupling_size_MHz": 0.302, "highest_NQR_line_MHz": 0.065}, "Ga": {"Vzz_1e21_V_per_m2": 1.27, "asymmetry": 0.0, "isotope": "69Ga", "quadrupole_coupling_size_MHz": 5.26, "highest_NQR_line_MHz": 2.63}, "Cl1": {"Vzz_1e21_V_per_m2": -2.48, "asymmetry": 0.82, "Vzz_axis": "at 80° to its shortest bond (to Ca)", "isotope": "35Cl", "quadrupole_coupling_size_MHz": 4.91, "highest_NQR_line_MHz": 2.72}, "Cl2": {"Vzz_1e21_V_per_m2": -2.95, "asymmetry": 0.92, "Vzz_axis": "at 79° to its shortest bond (to Ca)", "isotope": "35Cl", "quadrupole_coupling_size_MHz": 5.83, "highest_NQR_line_MHz": 3.3}}}, "ground_state": {"method": "r²SCAN+rVV10", "program": "dft", "energy_above_hull_meV_per_atom": 76, "magnetic_order": "none"}, "notes_on_the_results": {"notes": ["By Löwdin's projections, Cl1's p orbital along the axis of Vzz holds 1.89 electrons, and the two across it 1.84 each on average; Cl2's p orbital along the axis of Vzz holds 1.90 electrons, and the two across it 1.82 each on average. These counts move charge from anions to cations, so they compare only between sites with like neighbours, and to about 0.03 electron. In our tests an imbalance of under 0.2 electron followed the gradient poorly.", "Where the asymmetry is near 1, Vzz's sign and axis say little."]}, "run_times": {"this_property": ["r²SCAN+rVV10 single point with electric field gradients (10 atoms, 162 k-points): 43 s on 4 vCPUs (Intel Xeon).", "r²SCAN+rVV10 single point (10 atoms, 162 k-points): 53 s on 4 vCPUs (Intel Xeon).", "Together these used 6.4 vCPU-minutes."]}}